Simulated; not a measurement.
{"formula": "MnOF2", "space_group": "P-1", "property": "orbital make-up of the electronic states", "method": {"name": "r²SCAN+U+rVV10 (U = 1.7 eV on Mn), with Löwdin's projections of the states", "program": "our DFT code", "known_error": "In our tests on eleven compounds of Cr to Ni, VASP's U, which acts on other orbitals than our DFT code's, gave the d states 1 to 9 points more of the valence edge, in one made the lowest empty state another band's, and moved the d states' centre up by up to 0.4 eV and the anion's p down by up to 0.6 in the five where those were compared, while another choice of orbitals often changes a share by 10 to 60% of itself."}, "notes": ["Our DFT code projects the states on free atoms' orbitals, made orthogonal by Löwdin's method, and our own script averages over energy, so counts and shares are approximate.", "A shell's centre is the mean energy of the middle 80% of its filled states, over all its element's atoms, and its marks are the means around their 10% and 90% points. Its count includes its share of the bonds, so a formally empty shell has one too.", "What a shell has below the lowest energy that is counted, as in the 2s bands of N, O and F, is left out, so its count can be short.", "Energies are from the valence-band top, and states are counted down to −12 eV. A shell may have gaps between its marks, so its centre is a mean and needn't be a level. Weight in a distant band can pull a mark far out, and the centre too.", "The U lowers the filled states of the shell that it acts on and raises the empty ones, so these figures depend on its size.", "The shares of the highest filled and the lowest empty state are means over any states that are degenerate with them. Those within 0.3 eV can differ, since a flatter band nearby can outweigh that state.", "The rest of the states lies in shells that aren't named, such as most elements' outer s, or in no orbital, as between the atoms. Most metals' empty p shells aren't projected on, so their neighbours' counts and shares take in part of that weight.", "The remaining notes are on the crystal's structure and ground state.", "The crystal's structure is within 0.1 Å of space group C2/m.", "In our tests on five chlorides and bromides, the gap in r²SCAN with a U was up to 1.5 eV too narrow. We have tested no fluoride, whose gap may be several eV too narrow.", "r²SCAN+U+rVV10 can choose the wrong magnetic order, or give one to a crystal that really has none."], "caution": "The crystal's structure or ground state is in some doubt; see the notes after the results.", "values": {"filled_shells": {"Mn 3d": {"electrons_per_atom": 5.1, "centre_eV": -1.8, "lower_mark_eV": -5.0, "upper_mark_eV": -0.2}, "O 2p": {"electrons_per_atom": 3.7, "centre_eV": -5.45, "lower_mark_eV": -8.0, "upper_mark_eV": -1.0}, "F 2p": {"electrons_per_atom": 5.7, "centre_eV": -4.26, "lower_mark_eV": -5.5, "upper_mark_eV": -2.3}}, "shares_within_0.3_eV_of_the_valence_band_top_percent": {"Mn 3d": 67, "F 2p": 31, "the rest": 1}, "shares_within_0.3_eV_of_the_conduction_band_bottom_percent": {"O 2p": 97, "Mn 3d": 1, "F 2p": 1, "the rest": 2}, "shares_of_the_highest_filled_state_percent": {"Mn 3d": 65, "F 2p": 33, "O 2p": 1, "the rest": 1}, "shares_of_the_lowest_empty_state_percent": {"O 2p": 95, "Mn 3d": 1, "F 2p": 1, "the rest": 3}}, "structure": {"cell": {"a": 3.316, "b": 5.737, "c": 6.996, "alpha": 105.88, "beta": 103.65, "gamma": 89.97}, "sites": [["Mn", "2i", 0.2625, 0.2578, 0.5225], ["O", "2i", 0.5172, 0.6083, 0.0392], ["F", "2i", -0.1745, 0.4817, 0.6502], ["F", "2i", 0.3166, 0.9489, 0.6357]], "relaxed_in": "r²SCAN+U+rVV10 (U = 1.7 eV on Mn)", "starting_structure": "a calculated one from the Alexandria database"}, "ground_state": {"method": "r²SCAN+U+rVV10", "program": "our DFT code", "energy_above_hull_meV_per_atom": 165, "magnetic_order": "antiferromagnetic", "kind_of_order_is_decided_in_this_method": false}, "notes_on_the_results": {"notes": ["The remaining notes are on the crystal's structure and ground state.", "The crystal's relaxation moved far from the starting structure.", "Started from a learned potential's guess instead, DFT relaxes the crystal into another form, with space group C2/m and 12.49 Å³ per atom, which is 37 meV per atom lower, and which the energy above the hull doesn't count.", "Another structure of this formula, one from the Materials Project in space group P2_1/c, lies 27 meV per atom below the crystal.", "The crystal holds O₂ or O₃ units that are hardly reduced. They gain from oxygen's fitted energy without having reacted, so it looks more stable than it is.", "The magnetic order is undecided, since the lowest states are too close to rank with confidence.", "The gap depends on the order: in r²SCAN+U+rVV10 and on the same k-points, another state, with a net moment of 4.0 μB per formula unit, has a gap that is 0.39 eV narrower."]}, "run_times": {"this_property": ["Our DFT code, r²SCAN+U+rVV10 single point with density of states (16 atoms, 80 k-points, 810-point k-mesh for the density of states, spin-polarised): 2.3 min on 16 vCPUs (Intel Xeon)."]}}